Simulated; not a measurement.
{"formula": "MnSc2VO6", "space_group": "P1", "property": "refractive index and optical absorption", "method": {"name": "r²SCAN+U by independent particles, moved to HSE06's gap, without excitons, local fields, phonons or spin–orbit coupling", "program": "dft", "known_error": "We have no test on magnets, and in our tests on 54 other crystals with direct gaps over 1.2 eV, it missed the refractive index measured below the gap by 3% on average."}, "notes": ["In a magnet one shift for all transitions is crude, and those within an ion's own shell, which colour many such crystals, are missing.", "HSE06 can hold up moments and open a false gap in a compound that is really a metal, as many with one d electron or a mixed valence are.", "The onsets share the error of HSE06's gap. In our tests on 44 magnetic insulators of 3d metals, HSE06 missed the measured gap, mostly an edge of absorption, by 0.7 eV on average, and was usually too wide.", "The remaining notes are on the crystal's structure and ground state.", "In our tests on oxides, the gap in r²SCAN with a U missed measured ones by 0.5 eV on average, and was about as often too wide as too narrow.", "r²SCAN+U can choose the wrong magnetic order, or give one to a crystal that really has none."], "structure": {"cell": {"a": 5.204, "b": 5.241, "c": 5.567, "alpha": 61.95, "beta": 62.65, "gamma": 60.47}, "sites": [["Mn", "1a", 0, 0, 0], ["Sc", "1a", 0.2139, 0.2097, 0.3533], ["Sc", "1a", 0.7119, 0.7239, 0.8461], ["V", "1a", 0.5074, 0.5161, 0.4639], ["O", "1a", 0.1297, 0.788, 0.6538], ["O", "1a", 0.3194, 0.6021, 0.1805], ["O", "1a", 0.4046, 0.1402, 0.659], ["O", "1a", 0.5982, 0.9034, 0.1695], ["O", "1a", 0.7659, 0.4277, 0.6476], ["O", "1a", 0.8923, 0.3235, 0.1731]], "relaxed_in": "r²SCAN+U (U = 1.7 eV on Mn and 1 eV on V)", "starting_structure": "a calculated one from the Alexandria database"}, "values": {"refractive_index_at_long_wavelengths": 2.22, "electronic_permittivity": 4.93, "refractive_index_at_589_nm": 2.38, "refractive_index_at_589_nm_by_polarisation": {"at 45° from b": 2.22, "at 47° from b": 2.38, "at 38° from c": 2.54}, "birefringence_at_long_wavelengths": 0.198, "birefringence_at_589_nm": 0.321, "abbe_number": null, "onset_of_direct_absorption_at_1_per_μm_eV": 2.56, "onset_above_band_gap_eV": 0.11, "onset_of_direct_absorption_at_10_per_μm_eV": 2.59, "direct_absorption_at_589_nm_per_μm": 0, "efficiency_of_an_ideal_solar_cell_0.5_μm_thick_by_direct_absorption_percent": 10.8}, "ground_state": {"method": "r²SCAN+U", "program": "dft", "energy_above_hull_meV_per_atom": 46, "magnetic_order": "antiferromagnetic"}, "notes_on_the_results": {"notes": ["Every transition is moved up by 1.27 eV, which makes the least direct gap 2.56 eV, as in HSE06. The band gap in HSE06 is 2.45 eV, and without phonons nothing is absorbed between the two.", "The transition across r²SCAN+U's least direct gap is weak: its Kane energy 2|p|²/m is 0.03 eV, as a mean over polarisations. No transition at that point up to 3.0 eV higher has a mean Kane energy of 1 eV. But absorption is strong just above that gap, so the transition across the least direct gap doesn't describe the edge.", "The polarisations' onsets lie close together: their spread, from where one reaches 1 per μm to where all do, is 0.03 eV.", "Up to 10 eV, the mean ε₂, smoothed, has peaks of 3.3 at 3.2 eV, 0.69 at 3.9 eV, 1.3 at 4.4 eV and 5.8 at 8.1 eV.", "The mean index rises by 0.4976 from 656 to 486 nm, for an Abbe number of 2.8, which doesn't count, since the crystal absorbs at or near those wavelengths.", "Sunlight (AM1.5G) offers 6.8 mA/cm² above the band gap of 2.45 eV, of which a film 500 nm thick on a mirror, with no reflection at its front, absorbs 5.5 by direct transitions. With only the radiative loss of a perfect absorber with that gap, a film's efficiency would be 10.8%."]}, "run_times": {"this_property": ["HSE06 single point with band energies (20 atoms, 32 k-points, bands at 4 k-points, spin-polarised): 82 s on 16 vCPUs (AMD EPYC).", "r²SCAN+U single point with independent-particle optics, 2 runs (20 atoms, 192 k-points, spin-polarised): 3.5 min (1 k-point for the optics, 65 empty bands) and 46 min (93 empty bands) on 16 vCPUs (AMD EPYC).", "Together these used 14 vCPU-hours."]}}